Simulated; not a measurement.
{"formula": "SnSiTe3", "space_group": "C2/m", "property": "Bader charges", "method": {"name": "r²SCAN+rVV10, with Bader's analysis of the density", "program": "our DFT code", "known_error": "In our tests on over 100 crystals, our DFT code's and VASP's mean charges of an element differed by 0.01 e in the median, and by about 0.3 e at most, in perchlorates, where our DFT code's match a calculation with all the electrons."}, "notes": ["Sites are numbered by element in the order of the structure's list, and are given only where an element's atoms differ by 0.05 e or more.", "A Bader charge is not an oxidation state: in a salt it's usually smaller, and in an alloy it also counts how the atoms share the space.", "Our own script averages the atoms' charges, and gives any maximum of the density on a bond between two like atoms of a non-metal or metalloid to those atoms.", "The values leave out spin–orbit coupling."], "caution": "The crystal's structure or ground state is in some doubt; see the notes after the results.", "values": {"mean_charges_e": {"Sn": 0.65, "Si": 0.73, "Te": -0.46}, "charges_of_unlike_sites_e": {"Te1": -0.41, "Te2": -0.59, "Te3": -0.38}, "mean_basin_volumes_Å3": {"Sn": 26.4, "Si": 17.2, "Te": 41.7}}, "structure": {"cell": {"a": 21.13, "b": 4.124, "c": 7.802, "beta": 96.01}, "sites": [["Sn", "4i", 0.2427, 0, 0.2176], ["Si", "4i", 0.4249, 0, 0.4742], ["Te", "4i", 0.1515, 0, 0.5551], ["Te", "4i", 0.3381, 0, 0.9496], ["Te", "4i", 0.4977, 0, 0.7503]], "relaxed_in": "r²SCAN+rVV10", "starting_structure": "a calculated one from the Alexandria database"}, "ground_state": {"method": "r²SCAN+rVV10", "program": "our DFT code", "energy_above_hull_meV_per_atom": 92, "magnetic_order": "none"}, "notes_on_the_results": {"notes": ["The remaining notes are on the crystal's structure and ground state.", "The crystal lies 92 meV per atom above another structure of this formula, one from OQMD in space group P-31m.", "In r²SCAN+rVV10, a gap as narrow as this crystal's is often half the real one, or less."]}, "run_times": {"this_property": ["Our DFT code, r²SCAN+rVV10 single point with Bader charges (10 atoms, 135 k-points): 14 s on 16 vCPUs (AMD EPYC)."]}}